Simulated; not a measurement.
{"formula": "Mn3O2(BO3)", "space_group": "P2/m", "property": "Bader charges", "method": {"name": "r²SCAN+U (U = 1.7 eV on Mn), with Bader's analysis of the density", "program": "our DFT code", "known_error": "In our tests on over 100 crystals, our DFT code's and VASP's mean charges of an element differed by 0.01 e in the median, and by about 0.3 e at most, in perchlorates, where our DFT code's match a calculation with all the electrons."}, "notes": ["Sites are numbered by element in the order of the structure's list, and are given only where an element's atoms differ by 0.05 e or more.", "A Bader charge is not an oxidation state: in a salt it's usually smaller, and in an alloy it also counts how the atoms share the space.", "Our own script averages the atoms' charges, and gives any maximum of the density on a bond between two like atoms of a non-metal or metalloid to those atoms.", "The remaining notes are on the crystal's structure and ground state.", "In our tests on oxides of divalent Mn or Ni, the gap in r²SCAN with a U was mostly too narrow, by up to 1.8 eV.", "r²SCAN+U can choose the wrong magnetic order, or give one to a crystal that really has none."], "caution": "The crystal's structure or ground state is in some doubt; see the notes after the results.", "values": {"mean_charges_e": {"Mn": 1.64, "B": 2.41, "O": -1.46}, "charges_of_unlike_sites_e": {"Mn1": 1.62, "Mn2": 1.81, "Mn3": 1.72, "Mn4": 1.56, "Mn5": 1.55, "O1": -1.56, "O2": -1.58, "O3": -1.57, "O4": -1.29, "O5": -1.32}, "mean_basin_volumes_Å3": {"Mn": 9.1, "B": 1.6, "O": 12.8}}, "structure": {"cell": {"a": 5.571, "b": 3.028, "c": 11.077, "beta": 96.07}, "sites": [["Mn", "1a", 0, 0, 0], ["Mn", "1c", 0, 0, 0.5], ["Mn", "1d", 0.5, 0, 0], ["Mn", "1h", 0.5, 0.5, 0.5], ["Mn", "2n", 0.2118, 0.5, 0.769], ["B", "2m", 0.2946, 0, 0.259], ["O", "2m", 0.0668, 0, 0.1935], ["O", "2m", 0.3125, 0, 0.3835], ["O", "2m", 0.4991, 0, 0.8006], ["O", "2n", 0.1699, 0.5, 0.5842], ["O", "2n", 0.2589, 0.5, 0.9744]], "relaxed_in": "r²SCAN+U (U = 1.7 eV on Mn)", "starting_structure": "a guess, made by putting other elements into another crystal's structure, and relaxing or resizing it with learned potentials"}, "ground_state": {"method": "r²SCAN+U", "program": "our DFT code", "energy_above_hull_meV_per_atom": 1, "magnetic_order": "antiferromagnetic"}, "notes_on_the_results": {"notes": ["The remaining notes are on the crystal's structure and ground state.", "In its magnetic order, a distortion shifts atoms by up to 0.06 Å, which is averaged out in the structure that is given."]}, "run_times": {"this_property": ["Our DFT code, r²SCAN+U single point with Bader charges (36 atoms, 108 k-points, spin-polarised): 2.8 min on 16 vCPUs (Intel Xeon)."]}}